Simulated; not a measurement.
{"formula": "Fr2CuMoCl6", "space_group": "Fm-3m", "property": "Bader charges", "method": {"name": "r²SCAN+U+rVV10 (U = 2.7 eV on Mo), with Bader's analysis of the density", "program": "our DFT code", "known_error": "In our tests on over 100 crystals, our DFT code's and VASP's mean charges of an element differed by 0.01 e in the median, and by about 0.3 e at most, in perchlorates, where our DFT code's match a calculation with all the electrons."}, "notes": ["A Bader charge is not an oxidation state: in a salt it's usually smaller, and in an alloy it also counts how the atoms share the space.", "Our own script averages the atoms' charges, and gives any maximum of the density on a bond between two like atoms of a non-metal or metalloid to those atoms.", "The values leave out spin–orbit coupling.", "The remaining notes are on the crystal's structure and ground state.", "Nearly all the compounds of Fr from which the hull is built are copies of like elements' compounds, so a missing competing phase is likelier than usual.", "r²SCAN binds monovalent Cu in halides too weakly against divalent Cu and the metal, by 0.3 to 0.5 eV for each Cu atom in our tests against measurement. So it makes the real CuCl, CuBr and CuI unstable, and halides with less Cu too stable.", "r²SCAN+U+rVV10 can choose the wrong magnetic order, or give one to a crystal that really has none."], "caution": "The crystal's structure or ground state is in some doubt; see the notes after the results.", "structure": {"cell": {"a": 10.128}, "sites": [["Fr", "8c", 0.25, 0.25, 0.25], ["Cu", "4a", 0, 0, 0], ["Mo", "4b", 0.5, 0.5, 0.5], ["Cl", "24e", 0.2526, 0, 0]], "relaxed_in": "r²SCAN+U+rVV10 (U = 2.7 eV on Mo)", "starting_structure": "a guess, made by putting other elements into another crystal's structure, with its cell estimated from like compounds, by learned potentials and a fit to DFT's volumes"}, "values": {"mean_charges_e": {"Fr": 0.88, "Cu": 0.77, "Mo": 1.7, "Cl": -0.71}, "mean_basin_volumes_Å3": {"Fr": 36.3, "Cu": 12.6, "Mo": 14.5, "Cl": 26.7}}, "ground_state": {"method": "r²SCAN+U+rVV10", "program": "our DFT code", "energy_above_hull_meV_per_atom": 31, "magnetic_order": "antiferromagnetic"}, "notes_on_the_results": {"notes": ["The remaining notes are on the crystal's structure and ground state.", "The gap in r²SCAN+U+rVV10 may be too narrow, but a U on Mo or W can also open a gap in a crystal that is really a metal."]}, "run_times": {"this_property": ["Our DFT code, r²SCAN+U+rVV10 single point with Bader charges (20 atoms, 108 k-points, spin-polarised): 56 s on 16 vCPUs (Intel Xeon)."]}}